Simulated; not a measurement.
{"formula": "C20H26FNO2", "space_group": "P1", "property": "band gap", "method": {"name": "HSE06, without phonons or spin–orbit coupling, but for the values that name the coupling", "program": "dft", "known_error": "In our tests on crystals of molecules or rare-gas atoms, HSE06's gap was 2 to 4.6 eV narrower than our G₀W₀'s and 3.8 narrower than one measured band gap, though 0.3 above one edge of absorption."}, "notes": ["Coordinates of k are in the reciprocal axes of the conventional cell."], "structure": {"cell": {"a": 6.221, "b": 8.515, "c": 9.247, "alpha": 111.9, "beta": 103.56, "gamma": 96.55}, "sites": [["C", "1a", 0, 0, 0], ["C", "1a", 0.0094, 0.4787, 0.9055], ["C", "1a", 0.0003, 0.044, 0.2839], ["C", "1a", 0.0508, 0.2928, 0.8679], ["C", "1a", 0.2824, 0.807, 0.5277], ["C", "1a", 0.4408, 0.41, 0.2796], ["C", "1a", 0.4894, 0.4005, 0.555], ["C", "1a", 0.5105, 0.9368, 0.6158], ["C", "1a", 0.5091, 0.9635, 0.899], ["C", "1a", 0.5851, 0.4331, 0.4439], ["C", "1a", 0.6226, 0.4208, 0.707], ["C", "1a", 0.6513, 0.92, 0.4982], ["C", "1a", 0.6345, 0.9144, 0.7697], ["C", "1a", 0.6323, 0.9523, 0.0569], ["C", "1a", 0.8207, 0.4903, 0.4906], ["C", "1a", 0.857, 0.4745, 0.7494], ["C", "1a", 0.8814, 0.0122, 0.8428], ["C", "1a", 0.8763, 0.059, 0.1286], ["C", "1a", 0.9123, 0.5345, 0.0415], ["C", "1a", 0.9563, 0.5104, 0.6416], ["H", "1a", 0.0093, 0.8639, 0.9699], ["H", "1a", -0.0309, 0.9086, 0.267], ["H", "1a", 0.1386, 0.5546, 0.6763], ["H", "1a", 0.1836, 0.0915, 0.3174], ["H", "1a", 0.1749, 0.0751, 0.047], ["H", "1a", 0.2001, 0.815, 0.4137], ["H", "1a", 0.1654, 0.8293, 0.6009], ["H", "1a", 0.2612, 0.3678, 0.2637], ["H", "1a", 0.3053, 0.6742, 0.498], ["H", "1a", 0.307, 0.3578, 0.5224], ["H", "1a", 0.3395, 0.879, 0.8483], ["H", "1a", 0.4875, 0.3141, 0.1816], ["H", "1a", 0.4774, 0.0677, 0.6563], ["H", "1a", 0.4659, 0.5306, 0.2631], ["H", "1a", 0.485, 0.0955, 0.9245], ["H", "1a", 0.5425, 0.3934, 0.7899], ["H", "1a", 0.5516, 0.924, 0.3859], ["H", "1a", 0.5395, 0.9958, 0.1466], ["H", "1a", 0.6421, 0.7768, 0.7326], ["H", "1a", 0.707, 0.7973, 0.464], ["H", "1a", 0.6354, 0.8167, 0.0342], ["H", "1a", 0.8026, 0.025, 0.5498], ["H", "1a", 0.8978, 0.5202, 0.4074], ["H", "1a", 0.8717, 0.1958, 0.1571], ["H", "1a", 0.9424, 0.1177, 0.3866], ["H", "1a", 0.9758, 0.9721, 0.7547], ["O", "1a", 0.2112, 0.2499, 0.8251], ["O", "1a", 0.8814, 0.1974, 0.8816], ["N", "1a", 0.8381, 0.5785, 0.1496], ["F", "1a", 0.218, 0.5895, 0.9534]], "relaxed_in": "r²SCAN+rVV10", "starting_structure": "a measured one from the Crystallography Open Database"}, "values": {"band_gap_eV": 5.26, "gap_type": "indirect, but nearly direct", "valence_top_at": "zone-boundary point k = (0.5, 0, 0)", "conduction_bottom_at": "zone-boundary point k = (0.5, −0.5, 0)", "least_direct_gap_eV": 5.27, "least_direct_gap_at": "zone-boundary point k = (0.5, −0.5, 0)", "band_gap_with_spin_orbit_eV": 5.26}, "ground_state": {"method": "r²SCAN+rVV10", "program": "dft", "energy_above_hull_meV_per_atom": 165, "band_gap_eV": 4.39, "magnetic_order": "none"}, "notes_on_the_results": {"notes": ["Spin–orbit coupling doesn't change the gap in r²SCAN on this structure, and so is taken not to change HSE06's.", "The remaining notes are on the crystal's structure and ground state.", "Its volume ends 8% smaller than in the measured structure from which it began. The calculation leaves out thermal and zero-point expansion."]}, "run_times": {"this_property": ["HSE06 single point with band energies (50 atoms, 12 k-points, bands at 6 k-points): 30 s on 16 vCPUs (AMD EPYC).", "r²SCAN single point, 2 runs (50 atoms): 11 s (36 k-points) and 25 s (96 k-points) on 16 vCPUs (AMD EPYC).", "r²SCAN single point with band energies, 3 runs (50 atoms, 36 k-points): from 16 s (bands at 15 k-points) to 30 s (bands at 146 k-points) on 16 vCPUs (AMD EPYC), summing to 72 s.", "r²SCAN+SOC single point with band energies (50 atoms, 36 k-points, with a search for the band edges over many further k-points): 2.5 min on 16 vCPUs (AMD EPYC).", "Together these used 76 vCPU-minutes.", "Of these, the runs added for a study of the band edges with spin–orbit coupling (methods run: r²SCAN, r²SCAN+SOC) used 68 vCPU-minutes.", "A calculation may also rest on runs that weren't added for it."]}}